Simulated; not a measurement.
{"formula": "Si3P4", "space_group": "P-43m", "property": "point defect", "of": {"defect": "Si on P's site"}, "method": {"name": "DD-RSH-CAM supercell at one k-point, with the atoms held where r²SCAN left them after a search in PBEsol, and corrected for its size", "program": "VASP 6.6.1, with our DFT code for the band gap and the permittivities, and pydefect 0.10.1 for the correction"}, "notes": ["VASP then ran DD-RSH-CAM on four of the defect's structures and on the perfect cell, with the atoms held. Those are the states that were stable in r²SCAN or might become so, and the hybrid hasn't tested any other charge. The valence-band top is the perfect cell's highest level, moved by r²SCAN's step from its k-point to the true top, and the gap of 0.9 eV is DD-RSH-CAM's by our DFT code. DD-RSH-CAM's share of exact exchange falls from 100% at short range to 9% at long range, which is the inverse of the crystal's electronic permittivity, and is half way between at 0.4 Å.", "Only the nearest neighbours are listed, so longer bonds may be left out."], "values": {"host_band_gap_eV": 0.92, "stable_charges": [1, 0], "transition_levels": [{"charges": "+1/0", "above_valence_band_eV": 0.48, "below_conduction_band_eV": 0.44}]}, "structure": {"cell": {"a": 5.083}, "sites": [["Si", "3c", 0, 0.5, 0.5], ["P", "4e", 0.2274, 0.2274, 0.2274]], "relaxed_in": "r²SCAN", "starting_structure": "a calculated one from the Alexandria database"}, "ground_state": {"method": "r²SCAN", "program": "our DFT code", "energy_above_hull_meV_per_atom": 31, "magnetic_order": "none"}, "notes_on_the_results": {"notes": ["Charges from +3 to −1 were calculated, in a supercell of 56 atoms whose images lie 10.2 Å apart. There, at one mean-value k-point, away from Γ, VASP relaxed 16 defect structures with PBEsol, and then, with r²SCAN, the best at each charge that the defect held. A relaxation stops, often at its first step in the second functional, once it is predicted to gain under 4 meV more in the first or 8 meV in the second, and that gain is counted. One that runs out of steps may have up to 50 meV left. The size correction (after Kumagai and Oba) uses a static permittivity of 13.1.", "As the Fermi level rises through the gap, the defect's charge goes from +1 to 0. (+1/0) lies 0.48 eV above the valence-band top and 0.44 eV below the conduction-band bottom. No negative state was found to be stable in the gap (though the crossing (0/−1) lies only 0.06 eV inside the conduction band).", "Counting from the valence-band top, the study from r²SCAN's energies, in HSE06's gap of 1.0 eV, has (+1/0) at 0.54 eV. That puts (+1/0) 0.47 eV below HSE06's conduction-band bottom.", "At a charge of 0, with one unpaired electron and 43% of the atoms' spin on one Si, it has 3 Si at 2.35 Å, where P had 3 Si at 2.27 Å. At a charge of +1, it has 3 Si at 2.42 Å and 3 P at 2.88 Å, where P had 3 Si at 2.27 Å, and lies 0.4 Å off the site.", "The remaining notes are on the crystal's structure and ground state.", "At its size, the gap in r²SCAN is typically 20 to 40% too narrow, by our tests, and can be under half the real one."], "on_the_method": {"known_error": "This sort of defect wasn't checked systematically, but donors' levels deeper than 0.1 eV were 0.4 eV from measured ones on average, and anion vacancies' 0.2 eV."}}, "run_times": {"this_property": ["Our DFT code, r²SCAN DFPT permittivity and Born charges with their ground state (7 atoms, 500 k-points, 14×14×14 k-mesh for the density and further k-points of its own for the field's response): 37 s on 4 vCPUs (Intel Xeon 6975P-C).", "Our DFT code, RPA@r²SCAN dielectric matrix at one q-point with its ground state (7 atoms, 4 k-points, 1,178 empty bands, 150 eV screening cutoff): 11 s on 16 vCPUs (AMD EPYC).", "Our DFT code, DD-RSH-CAM single point (7 atoms, 108 k-points): 13 s on 16 vCPUs (Intel Xeon).", "Our DFT code, DD-RSH-CAM's screened stand-in single point with band energies (7 atoms, 108 k-points, bands at 2 k-points): 31 s on 16 vCPUs (AMD EPYC).", "Our DFT code, r²SCAN single point (7 atoms, 5×5×5 k-mesh): 3 s on 4 vCPUs (Intel Xeon 6975P-C).", "Our DFT code, HSE06 single point with band energies (7 atoms, 108 k-points, bands at 2 k-points): 15 s on 16 vCPUs (AMD EPYC).", "Our DFT code, r²SCAN single point with band energies (7 atoms, 128 k-points, bands at 4 k-points): 4 s on 4 vCPUs (AMD EPYC).", "Our DFT code, r²SCAN DFPT Γ-point phonons, permittivity and Born charges with their ground state (7 atoms, 500 k-points, 14×14×14 k-mesh for the density and further k-points of its own for the field's response): 45 s on 16 vCPUs (AMD EPYC).", "pydefect, finite-size charge corrections, 20 runs: 2 to 3 s each on 4 vCPUs (AMD EPYC), summing to 44 s.", "Its runs, timed or not, include those on the perfect crystal, and the semilocal search for the defect's structures."]}}